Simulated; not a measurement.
{"formula": "Ga2CrS4", "space_group": "P-1", "property": "Bader charges", "method": {"name": "r²SCAN+rVV10, with Bader's analysis of the density", "program": "our DFT code", "known_error": "In our tests on over 100 crystals, our DFT code's and VASP's mean charges of an element differed by 0.01 e in the median, and by about 0.3 e at most, in perchlorates, where our DFT code's match a calculation with all the electrons."}, "notes": ["Sites are numbered by element in the order of the structure's list, and are given only where an element's atoms differ by 0.05 e or more.", "A Bader charge is not an oxidation state: in a salt it's usually smaller, and in an alloy it also counts how the atoms share the space.", "Our own script averages the atoms' charges, and gives any maximum of the density on a bond between two like atoms of a non-metal or metalloid to those atoms.", "The remaining notes are on the crystal's structure and ground state.", "The crystal's structure is within 0.1 Å of space group C2/m.", "r²SCAN+rVV10 can choose the wrong magnetic order, or give one to a crystal that really has none."], "caution": "The crystal's structure or ground state is in some doubt; see the notes after the results.", "values": {"mean_charges_e": {"Ga": 1.27, "Cr": 1.28, "S": -0.96}, "charges_of_unlike_sites_e": {"S1": -0.88, "S2": -1.03}, "mean_basin_volumes_Å3": {"Ga": 12.7, "Cr": 10.8, "S": 26.1}}, "structure": {"cell": {"a": 3.61, "b": 3.656, "c": 12.233, "alpha": 93.98, "beta": 90.06, "gamma": 119.01}, "sites": [["Ga", "2i", 0.3655, 0.73, 0.7122], ["Cr", "1a", 0, 0, 0], ["S", "2i", 0.3135, 0.6326, 0.3703], ["S", "2i", 0.3378, 0.6689, 0.8912]], "relaxed_in": "r²SCAN+rVV10", "starting_structure": "a calculated one from the Materials Project"}, "ground_state": {"method": "r²SCAN+rVV10", "program": "our DFT code", "energy_above_hull_meV_per_atom": 62, "magnetic_order": "antiferromagnetic", "kind_of_order_is_decided_in_this_method": false}, "notes_on_the_results": {"notes": ["The remaining notes are on the crystal's structure and ground state.", "The crystal's relaxation began in space group P-3m1 with 7 atoms in the primitive cell, and didn't keep that symmetry.", "Learned potentials relaxed some other structures of this formula and put them higher, and DFT didn't calculate them, so one may still be lower.", "The magnetic order is undecided, since the states that were compared may fill their orbitals differently.", "Calculated moments can open a gap as narrow as this crystal's in one that is really a metal, as r²SCAN's do in TaSe₂, though a real gap may also be wider."]}, "run_times": {"this_property": ["Our DFT code, r²SCAN+rVV10 single point with Bader charges (14 atoms, 150 k-points, spin-polarised): 26 s on 16 vCPUs (AMD EPYC)."]}}